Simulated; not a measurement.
{"formula": "Ba3(VO)2(PO4)4", "space_group": "P-1", "property": "point defect", "of": {"defect": "La on Ba's site", "site": ["Ba", "2i", 0.421, 0.7863, 0.412]}, "method": {"name": "r²SCAN supercell at one k-point, searched from several starting structures in PBEsol, relaxed in VASP, given its energies by single points in our DFT code, corrected for its size, and set against HSE06's band edges", "program": "VASP 6.6.1 for the supercells' structures, with our DFT code for their energies, our DFT code for the band edges and the permittivity, and pydefect 0.10.1 for the correction", "known_error": "Twenty donors' levels were 0.15 eV from measured ones on average, but the seven deeper than 0.1 eV were 0.4 off and the worst 1.4; formation energies were 0.5 eV off for Schottky and Frenkel pairs, nearly all in halides, and a like calculation of neutral oxygen vacancies was 0.8 eV off. All those tests but the oxygen vacancies' had VASP's energies for the supercells, and not our DFT code's. The cells weren't relaxed again in our DFT code, which would usually change the energies only slightly. A capture's relaxation and emission peak are more sensitive to that."}, "notes": ["Charges from +1 to −1 were calculated, in a supercell of 81 atoms whose images lie 10.8 Å apart. There, at one mean-value k-point, away from Γ, VASP relaxed eleven defect structures with PBEsol, and then, with r²SCAN, the best at each charge that the defect held. A relaxation stops, often at its first step in the second functional, once it is predicted to gain under 4 meV more in the first or 8 meV in the second, and that gain is counted. One that runs out of steps may have up to 50 meV left. The size correction (after Kumagai and Oba) uses a static permittivity of 8.5 to 15.4 by axis. Of two sites it is on the one that is lowest at a charge of +1, by 0.02 eV in PBEsol. Its other charges were started only there, and on another site its levels may differ.", "Only the nearest neighbours are listed, so longer bonds may be left out. In such a compound of V, HSE06's gap may be too wide as well as too narrow, and the levels' depths err with it. The edges' error also passes into the formation energies of charged states, and of those with a shallow or localised carrier.", "The remaining notes are on the crystal's structure and ground state.", "The gap in r²SCAN is typically 20 to 30% too narrow, by our tests."], "caution": "Some of these results are doubtful; see the notes after them.", "values": {"host_band_gap_eV": 3.22, "stable_charges": [1, 0], "further_charges_may_be_stable": true, "transition_levels": [{"charges": "+1/0", "above_valence_band_eV": 2.19, "below_conduction_band_eV": 1.03, "kind": "electron localised at the defect"}], "formation_energy_with_fermi_level_at_valence_band_top_eV": {"+1": -1.23, "0": 0.96}, "formation_energy_with_fermi_level_in_mid_gap_eV": 0.37, "growth_for_these_energies": {"chemical_potentials_from_elements_at_0_K_eV": {"La": -9.97, "Ba": -7.28}, "in_equilibrium_with": ["solid Ba₂P₂O₇ from the Materials Project", "solid BaVO₂(PO₄) from the Materials Project", "solid LaPO₄ from the Materials Project", "solid BaV(PO₄)₂ from OQMD"]}, "unpaired_electrons": {"+1": 0, "0": 1}, "capture_of_a_carrier": {"charge_before": 0, "captures": "hole", "zero_phonon_line_eV": 2.19, "relaxation_energy_eV": 0.76, "mean_phonon_energy_meV": 95, "huang_rhys_factor": 8.0, "classical_barrier_to_nonradiative_capture_eV": 0.67, "emission_peak_if_radiative_eV": 1.43, "emission_width_at_300_K_eV": 0.65}}, "structure": {"cell": {"a": 4.747, "b": 8.826, "c": 9.494, "alpha": 89.07, "beta": 77.82, "gamma": 79.05}, "sites": [["Ba", "1a", 0, 0, 0], ["Ba", "2i", 0.421, 0.7863, 0.412], ["V", "2i", 0.2522, 0.5998, 0.7682], ["P", "2i", 0.1906, 0.6288, 0.1348], ["P", "2i", 0.2879, 0.1492, 0.2873], ["O", "2i", -0.0031, 0.7548, 0.2378], ["O", "2i", 0.0055, 0.2041, 0.2263], ["O", "2i", 0.0543, 0.4826, 0.1317], ["O", "2i", 0.2042, 0.1006, 0.4431], ["O", "2i", 0.2399, 0.5433, 0.6098], ["O", "2i", 0.2689, 0.6865, 0.9831], ["O", "2i", 0.4417, 0.2886, 0.2932], ["O", "2i", 0.4748, 0.575, 0.1959], ["O", "2i", 0.4717, 0.0162, 0.1895]], "relaxed_in": "r²SCAN", "starting_structure": "a guess, made by putting other elements into another crystal's structure, and relaxing or resizing it with learned potentials"}, "ground_state": {"method": "r²SCAN", "program": "our DFT code", "energy_above_hull_meV_per_atom": 0, "magnetic_order": "none"}, "notes_on_the_results": {"notes": ["Aligned by the mean electrostatic potential, HSE06's valence-band top lies 0.78 eV below r²SCAN's, and its conduction-band bottom 0.48 eV above r²SCAN's, whose gap is 1.95 eV with the supercell's settings. Unless it is said below, a deep level stays put while those edges move, so its depth changes by that edge's shift.", "The formation energies and levels are from single points in our DFT code with r²SCAN, at the same k-point, on the structures that VASP relaxed: the perfect cell's and the defect's at a charge of +1, and also as the trapped electron distorts it. The elements' energies are our DFT code's too, as the chemical potentials are. The structures, the spins, the orbitals that decide which states count and the relaxation that follows a capture are VASP's. So are r²SCAN's own gap and band edges above, and the energy by which the perfect crystal traps a carrier, which therefore compares only roughly with the energies here.", "At the level (+1/0) the electron is localised on a single V (one with 6 O neighbours). Its energy is taken from the orbital that it fills, in the distorted cell with that orbital empty, since r²SCAN would spread it out, and moves with the conduction-band bottom from r²SCAN to HSE06. It isn't known whether the defect can turn negative, since no starting structure put a second electron into the first one's distortion.", "At a charge of +1, it has 9 O at 2.55 to 2.96 Å, where Ba had 10 O at 2.73 to 3.04 Å (of which 1 O is now 3.33 Å away). At a charge of 0 the defect has the localised electron. 81% of its orbital is on one V. The V's 6 bonds to O, of 1.64 to 2.16 Å, lengthen by between 0.01 and 0.06 Å.", "By these energies the crystal can't form from O₂ at 1000 K and 1 bar (−1.10 eV for O), so the growth that needs the least of that gas is taken, whether or not it is the best.", "At a charge of 0 the defect can capture a hole from the valence-band top, which frees 2.19 eV. The atoms then move, by 2.3 amu^½ Å in mass-weighted distance, and give 0.76 eV to phonons, so the emission peaks at 1.43 eV. Of that relaxation, 0.34 eV is the correction for the cell's size, mostly for the ions' polarisation beyond it. The motion and its forces are only those within the cell. By the forces that set off that motion, the phonons' mean energy is 95 meV, and so the Huang–Rhys factor is 8.0. That makes the band 0.63 eV wide at half its height in the cold, and 0.65 eV at 300 K. The two states' parabolas cross 0.67 eV up, which is the classical barrier to capture without light. Any error in HSE06's gap passes into these energies. Stiff modes rule the phonons' mean energy, so the Huang–Rhys factor is a lower bound. The hole is taken from its band's edge, though by this method it first traps itself in this crystal, by 0.83 eV, which would lower the zero-phonon line by as much. In our tests in GaN, this method's emission peaks were 0.15 to 0.9 eV too low.", "Where La has a partly filled d or f shell, its levels are less sure, since r²SCAN misplaces such a shell. At a charge of −1 the extra electrons spread widely from each of the search's usual starting structures that settled in PBEsol, whose conduction band lies too low. So four distorted starting structures were relaxed again at a k-point where that band lies 0.09 eV higher. None gave a settled structure with those electrons localised in the gap. A DX centre isn't ruled out.", "By this method an electron also traps itself in the perfect crystal, by 0.70 eV, so no more than the rest of its depth binds it to the defect.", "With the Fermi level less than 1.23 eV above the valence-band top its energy is below zero, so it would form until it had pushed the Fermi level back."]}, "run_times": {"this_property": ["Our DFT code, r²SCAN single point (27 atoms, 36 k-points): 8 s on 16 vCPUs (Intel Xeon).", "Our DFT code, HSE06 single point with band energies (27 atoms, 36 k-points, bands at 3 k-points): 7.8 min on 32 vCPUs (Intel Xeon).", "Our DFT code, r²SCAN single point with band energies (27 atoms, 63 k-points, bands at 4 k-points): 11 s on 16 vCPUs (Intel Xeon).", "Our DFT code, r²SCAN DFPT Γ-point phonons, permittivity and Born charges with their ground state (27 atoms, 48 k-points, further k-points of its own for the field's response): 2.3 min on 16 vCPUs (Intel Xeon).", "pydefect, finite-size charge corrections, 17 runs: 2 to 6 s each on 4 vCPUs, summing to 42 s.", "Our DFT code, r²SCAN single point, 3 runs (81 atoms, 1 k-point): from 20 s to 30 s (charged cell) on 4 vCPUs (Intel Xeon), summing to 80 s.", "Our DFT code, r²SCAN single point with band energies (27 atoms, 63 k-points, bands at 13 k-points): 43 s on 4 vCPUs (Intel Xeon).", "Its runs, timed or not, include those on the perfect crystal, and any on an element, but not those behind its hull of competing phases."]}}